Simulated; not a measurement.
{"material": "V(110) on LaScO₃(001) (orthorhombic perovskite structure)", "family": "metal films on oxides and halides", "design": {"metal": "V(110)", "substrate": "LaScO3(001)"}, "interface": "V(110) on LaScO₃(001) (orthorhombic perovskite structure)", "metal_structure": "bcc", "model": "A clean film on a clean face, at 0 K. It is strained to a common cell with at least six of its atoms to a layer, and never to a smaller one or a multiple of that, even where the two lattices match, so it usually meets the face at many different sites. The work of adhesion is the work to part them, or twice the metal's surface energy if that is less. The contact angle follows from it by the Young–Dupré equation.", "method": "r²SCAN+rVV10 with PAW at 450 eV, in the DFT code. The learned potential PET-MAD searched for the face's reconstruction and the film's placing, and DFT relaxed the lowest that it found, with the ceramic's lower half held and the film's outer layers rigid. There is no dipole correction. Each material's crystal and surface energy, and an insulator's band edges, were calculated once beforehand, and aren't among this design's timed runs.", "check_against_measurements": {"summary": "The work of adhesion was compared with published wetting, mostly read at second hand (Harding 1970, Ogino 1973, Li 1992, Gladkikh 2015, and others). Nearly all is of liquid drops, whose works were divided by 0.78, the median ratio of the liquids' measured tensions to the calculated surface energies. On 46 pairs, changes were 0.73 J/m² off, against 0.84 for predicting none, but changes of substrate alone were no better than predicting none, and Fe, Co and Ni on silica came out about 1 J/m² too low. So the least change is supported only for a change of metal. A single contact angle, fitted to all pairs, does better, at 0.60. Pairs that reacted in the laboratory were left out, though some are allowed here, such as Ti on MgO. The angle was not scored, and the height and the barrier are unchecked. Three pairs that were found later, on Y₂O₃ and BaTiO₃, were missed by 0.4 to 0.6 J/m², and leave those figures nearly as they are. Only 16 of the listed crystals were compared, so the rest are unchecked, as are films of Sb, Bi and compounds.", "properties": {"work of adhesion": {"bar": "missed, with an error in a change of 0.73 J/m² where at most 0.45 was allowed, and 73% of signs right where 80% were needed", "least_change_taken_as_resolved": "0.8 J/m²"}}, "failed": {"a work of adhesion's change between two substrates": "an error in a change of 0.68 J/m², against a bar of 0.45 and 0.60 for predicting no change"}}, "known_limit": "The work to part is the strained film's, while the metal's surface energy is the unstrained one. The contact angle, the cap on the work of adhesion and any interface energy therefore mix the two, and may be biased where the strain changes the film's area by over 5%, as it does in this cell. The size of that bias wasn't calculated.", "work_of_adhesion_J_per_m2": 2.52, "work_to_part_J_per_m2": 2.52, "work_to_part_before_sides_relax_J_per_m2": 4.3, "work_to_part_by_PET_MAD_J_per_m2": 2.3, "given_back_as_sides_relax_J_per_m2": {"film": 0.09, "ceramic": 1.7}, "contact_angle_degrees": 98, "metal_surface_energy_J_per_m2": 2.92, "ceramic_surface_energy_mean_of_both_faces_J_per_m2": 1.52, "first_layer_above_highest_ceramic_atom_angstrom": 1.31, "first_layer_to_nearest_ceramic_atom": {"V–O": {"least_angstrom": 2.04, "mean_angstrom": 2.29, "film_atoms": 8, "film_atoms_near_the_least": 7, "near_means_within_angstrom": 0.35}, "V–La": {"least_angstrom": 3.05, "mean_angstrom": 3.46, "film_atoms": 8, "film_atoms_near_the_least": 5, "near_means_within_angstrom": 0.35}, "V–Sc": {"least_angstrom": 2.69, "mean_angstrom": 3.3, "film_atoms": 8, "film_atoms_near_the_least": 2, "near_means_within_angstrom": 0.35}}, "in_the_top_angstrom_of_a_cell_of_the_bare_face": "3 O, 2 La and 2 Sc", "area_angstrom2": 46.6, "film_principal_strains": [-0.0295, -0.041], "angle_as_laid_between_film_shortest_in_plane_bond_and_face_shortest_repeat_degrees": 54.4, "k_mesh": [5, 3, 1], "electron_barrier_with_HSE06_edges_eV": 1.13, "ceramic_HSE06_gap_on_its_mesh_eV": 5.86, "barrier_range_over_the_middle_atoms_eV": 0.45, "barrier_definition": "The bulk's HSE06 conduction edge, lined up on the electrostatic potential at the slab's middle atoms, less the slab's r²SCAN+rVV10 Fermi level. The range is the span of those atoms' line-ups. That span is between single sites of a thin, relaxed slab, and isn't the mean's error. In 173 test designs the innermost atoms alone moved the mean by at most about 0.25 eV.", "bulk_HSE06_and_r2SCAN_edges_seconds_on_16_CPUs": 309, "crystals": ["LaScO₃ is indexed in Pnma, with a = 5.776 Å, b = 8.071 Å, c = 5.665 Å, as DFT relaxed it. It started from the Crystallography Open Database's entry 1532823, which PET-MAD relaxed first."], "structure_relaxed_by_PET_MAD": {"cell_angstrom": [[5.776, 0.0, 0.0], [0.0, 8.071, 0.0], [0.0, 0.0, 29.626]], "elements": ["O", "O", "O", "La", "Sc", "Sc", "La", "O", "O", "O", "O", "O", "O", "La", "Sc", "Sc", "La", "O", "O", "O", "O", "O", "O", "La", "Sc", "Sc", "La", "O", "O", "O", "O", "O", "O", "La", "Sc", "Sc", "La", "O", "O", "O", "V", "V", "V", "V", "V", "V", "V", "V", "V", "V", "V", "V", "V", "V", "V", "V", "V", "V", "V", "V", "V", "V", "V", "V", "V", "V", "V", "V", "V", "V", "V", "V"], "positions_angstrom": [[3.713, 4.114, 5.5], [3.713, 8.003, 5.502], [0.271, 2.022, 5.806], [2.697, 6.058, 6.321], [5.529, 0.083, 6.372], [5.529, 3.96, 6.371], [2.684, 2.023, 6.149], [0.149, 6.058, 6.53], [1.631, 3.757, 7.514], [1.63, 0.295, 7.516], [4.666, 3.684, 8.126], [4.666, 0.357, 8.128], [3.124, 6.056, 8.607], [0.253, 2.021, 9.157], [2.876, 8.07, 9.166], [2.877, 4.042, 9.165], [5.584, 6.056, 9.18], [2.703, 2.02, 9.693], [1.18, 4.453, 10.339], [1.18, 7.654, 10.339], [4.039, 4.42, 10.902], [4.037, 7.69, 10.91], [5.58, 2.016, 11.547], [2.655, 6.05, 11.926], [5.752, 8.062, 12.002], [5.756, 4.041, 11.983], [3.095, 2.005, 12.042], [0.198, 6.054, 12.466], [1.666, 3.591, 13.27], [1.642, 0.452, 13.338], [4.526, 3.657, 13.722], [4.496, 0.41, 13.725], [3.034, 6.06, 14.304], [6.011, 2.033, 14.661], [2.926, -0.066, 14.97], [2.902, 4.1, 14.919], [5.638, 5.999, 14.788], [2.489, 2.054, 16.006], [1.035, 4.33, 16.119], [1.155, 7.628, 16.301], [3.948, 5.683, 17.743], [2.423, 3.683, 17.58], [3.914, 9.777, 17.452], [2.525, 7.647, 17.796], [1.093, 5.734, 17.646], [5.408, 3.731, 17.507], [1.09, 9.664, 17.602], [5.345, 7.759, 17.562], [5.396, 5.686, 19.799], [3.952, 3.671, 19.772], [5.383, 9.757, 19.751], [3.971, 7.73, 19.842], [2.498, 5.681, 19.822], [1.059, 3.662, 19.751], [2.498, 9.743, 19.746], [1.05, 7.732, 19.808], [3.947, 5.702, 22.022], [2.503, 3.684, 22.022], [3.947, 9.738, 22.022], [2.503, 7.72, 22.022], [1.059, 5.702, 22.022], [5.391, 3.684, 22.022], [1.059, 9.738, 22.022], [5.391, 7.72, 22.022], [5.391, 5.702, 24.126], [3.947, 3.684, 24.126], [5.391, 9.738, 24.126], [3.947, 7.72, 24.126], [2.503, 5.702, 24.126], [1.059, 3.684, 24.126], [2.503, 9.738, 24.126], [1.059, 7.72, 24.126]]}, "structure_relaxed_by_DFT": {"cell_angstrom": [[5.776, 0.0, 0.0], [0.0, 8.071, 0.0], [0.0, 0.0, 29.626]], "elements": ["O", "O", "O", "La", "Sc", "Sc", "La", "O", "O", "O", "O", "O", "O", "La", "Sc", "Sc", "La", "O", "O", "O", "O", "O", "O", "La", "Sc", "Sc", "La", "O", "O", "O", "O", "O", "O", "La", "Sc", "Sc", "La", "O", "O", "O", "V", "V", "V", "V", "V", "V", "V", "V", "V", "V", "V", "V", "V", "V", "V", "V", "V", "V", "V", "V", "V", "V", "V", "V", "V", "V", "V", "V", "V", "V", "V", "V"], "positions_angstrom": [[3.713, 4.114, 5.5], [3.713, 8.003, 5.502], [0.271, 2.022, 5.806], [2.697, 6.058, 6.321], [5.529, 0.083, 6.372], [5.529, 3.96, 6.371], [2.684, 2.023, 6.149], [0.149, 6.058, 6.53], [1.631, 3.757, 7.514], [1.63, 0.295, 7.516], [4.666, 3.684, 8.126], [4.666, 0.357, 8.128], [3.124, 6.056, 8.607], [0.253, 2.021, 9.157], [2.876, 8.07, 9.166], [2.877, 4.042, 9.165], [5.584, 6.056, 9.18], [2.703, 2.02, 9.693], [1.18, 4.453, 10.339], [1.18, 7.654, 10.339], [4.044, 4.45, 10.863], [4.041, 7.686, 10.881], [5.595, 2.03, 11.498], [2.65, 6.058, 11.952], [5.744, 8.082, 12.016], [5.749, 4.057, 11.994], [3.097, 2.032, 12.063], [0.162, 6.072, 12.472], [1.674, 3.636, 13.226], [1.642, 0.476, 13.305], [4.501, 3.656, 13.665], [4.492, 0.454, 13.688], [3.012, 6.09, 14.288], [5.987, 2.088, 14.684], [2.888, -0.007, 14.947], [2.874, 4.129, 14.918], [5.594, 6.043, 14.828], [2.527, 2.072, 15.921], [1.021, 4.319, 16.053], [1.19, 7.604, 16.272], [3.98, 5.619, 17.697], [2.443, 3.617, 17.524], [3.96, 9.724, 17.446], [2.61, 7.592, 17.731], [1.138, 5.695, 17.606], [5.424, 3.697, 17.499], [1.087, 9.587, 17.55], [5.384, 7.696, 17.585], [5.415, 5.634, 19.788], [3.974, 3.604, 19.749], [5.411, 9.698, 19.738], [3.991, 7.688, 19.81], [2.536, 5.629, 19.786], [1.07, 3.615, 19.724], [2.518, 9.697, 19.733], [1.083, 7.686, 19.806], [3.966, 5.654, 21.95], [2.522, 3.636, 21.95], [3.966, 9.69, 21.95], [2.522, 7.672, 21.95], [1.079, 5.654, 21.95], [5.41, 3.636, 21.95], [1.079, 9.69, 21.95], [5.41, 7.672, 21.95], [5.41, 5.654, 24.054], [3.966, 3.636, 24.054], [5.41, 9.69, 24.054], [3.966, 7.672, 24.054], [2.522, 5.654, 24.054], [1.079, 3.636, 24.054], [2.522, 9.69, 24.054], [1.079, 7.672, 24.054]]}, "notes_on_the_results": {"warnings": ["The ceramic's top, from which the height is taken, is at its highest O, and 0.58 Å above the bare face's. Of the atoms in its outer 1 Å, 3 of 3 O have risen by 0.36 to 0.58 Å, 1 of 2 Sc has risen by 0.12 Å and 1 of 2 La has sunk by 0.34 Å. The rest have kept their heights within 0.1 Å."]}, "run_times": ["search of a film's placings with PET-MAD (72 atoms): 55 s on 16 vCPUs (AMD EPYC).", "r²SCAN+rVV10 relaxation of a slab, 5 runs (32 to 72 atoms): 31 to 314 s each on 16 vCPUs (AMD EPYC).", "r²SCAN+rVV10 levels of a slab (72 atoms): 78 s on 16 vCPUs (Intel Xeon)."]}